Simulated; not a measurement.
{"formula": "Cu4HfS4", "space_group": "I-42m", "property": "band gap", "method": {"name": "HSE06, without phonons or spin–orbit coupling, but for the values that name the coupling", "program": "dft", "known_error": "In our tests on nine compounds of Cu with an early transition metal, HSE06 was usually too wide, by 0.3 eV on average, and in two such oxides of Ag it was within 0.25."}, "notes": ["HSE06's band edges were sought on its k-mesh, at points where the ground state's bands lie at or near their edges, and where its own levels pointed to a narrower gap. So a place that symmetry doesn't fix is usually taken from those bands, and is only rough.", "The change that spin–orbit coupling makes to the gap is from HSE06 made self-consistent with it.", "Coordinates of k are in the reciprocal axes of the conventional cell."], "structure": {"cell": {"a": 5.525, "c": 10.73}, "sites": [["Cu", "4c", 0, 0.5, 0], ["Cu", "4e", 0, 0, 0.2596], ["Hf", "2a", 0, 0, 0], ["S", "8i", 0.2501, 0.2501, 0.3724]], "relaxed_in": "r²SCAN", "starting_structure": "a calculated one from the Alexandria database"}, "values": {"band_gap_eV": 2.92, "gap_type": "indirect, but nearly direct", "valence_top_at": "Γ", "conduction_bottom_at": "near k = (0, 0, 0.24)", "least_direct_gap_eV": 2.95, "least_direct_gap_at": "Γ", "band_gap_with_spin_orbit_eV": 2.86, "gap_type_with_spin_orbit": "indirect", "least_direct_gap_with_spin_orbit_eV": 2.89}, "ground_state": {"method": "r²SCAN", "program": "dft", "energy_above_hull_meV_per_atom": 57, "band_gap_eV": 1.97, "band_gap_with_spin_orbit_eV": 1.89, "magnetic_order": "none"}, "notes_on_the_results": {"notes": ["At their nearest, the two edges' k-points lie 0.14 Å⁻¹ apart."]}, "run_times": {"this_property": ["HSE06 single point with band energies, 2 runs (9 atoms): 17 s (3×3×3 k-mesh, bands at 2 k-points) and 42 s (75 k-points, bands at 6 k-points) on 16 vCPUs (AMD EPYC).", "HSE06+SOC single point with band energies (9 atoms, 3×3×3 k-mesh, bands at 2 k-points): 2.3 min on 16 vCPUs (AMD EPYC).", "Together these used 52 vCPU-minutes."]}}